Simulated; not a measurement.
{"property": "adsorption energy", "adsorbate": "BuPO3H2", "adsorbate_name": "butylphosphonic acid", "adsorbate_formula": "C4H11O3P", "surface": "W(110), with half a layer of O in threefold hollows (2×1)", "series": ["Adsorption of butyl compounds, BuX, on W(110), with half a layer of O in threefold hollows (2×1), changing the head group X", "Adsorption of BuPO3H2 on metals with adsorbed O, changing the metal, with its usual cover of O"], "definition": "The energy of the slab with one adsorbate, less those of the relaxed clean slab and the free adsorbate, so that a negative one means binding. It has no zero-point, thermal or spin–orbit term.", "method": "Plane-wave PAW DFT, with a dipole correction and Gaussian smearing of 0.2 eV, extrapolated to none. r²SCAN+rVV10 relaxed the slabs at a cutoff of 570 eV with a shifted 2×2 mesh, and their energies are single points with a shifted 3×3 mesh. rev-vdW-DF2 and vdW-DF2 each relaxed the lowest structure and its references again, with no search of its own (so a looser form may be lower in it) and with the slab scaled to its own lattice, at 510 eV (570 for vdW-DF2). The free adsorbate is in a box, at Γ with 0.01 eV of smearing, relaxed from a conformer that the learned potential OrbMol chose. The DFT code's cutoffs are the middle of a smooth edge, and its single points have its search for lower electronic states. The slab's runs have no spin.", "slab": "The slab was cut from the bulk crystal, with 4 atomic layers. The lowest 2 are held at the bulk's places. Its pattern was then repeated in a wider cell. Its cell has 96 W and 12 O, and one adsorbate on one side, which is 0.59 per nm².", "search": "The learned potential PET-MAD with D3 and another learned potential proposed poses from 240 starts and 48 further moves. DFT took a few steps in 10 trials, and went on to relax 4. The search was for the whole molecule, and didn't look for its reactions, whose products may lie much lower. Starts were put in contact, so a barrier may lie between the gas and a structure here.", "known_errors": "This sort of face wasn't checked against measurements. On others r²SCAN+rVV10 mostly bound small adsorbates too strongly, with mean errors of 23% for atoms, radicals and CO on bare metals, 31% for other molecules there and 41% on bare conducting compounds. Against the RPA on its own structures, on Cu, Ru, Mo and TiN, r²SCAN+rVV10 bound molecules more strongly by 0.42 eV on average (44%, in 38 cases), and atoms and radicals by 0.45 eV (12%, in 17). rev-vdW-DF2 did so by 21% and 13%. In 70 random cases, two searches that were at least as thorough as this one differed by over 0.05 eV in five (by up to 1.2 eV, or about 50%), and in a sixth only one of them found a minimum with the molecule whole. So a lower structure is missed in a few per cent or more. In 25 cases, 1.3 to 2 times the area moved the energy by 0.02 eV on average (1%), and 0.19 at most. On ten metallic faces two more held layers moved CO's and O's energies by 0.06 eV on average (2%), and by 0.13 at most.", "adsorption_energy_eV": {"r²SCAN+rVV10": -2.21, "rev-vdW-DF2": -1.93, "vdW-DF2": -1.52}, "agreement": "The 3 functionals agree on the sign. They span 0.69 eV, or 31% of r²SCAN+rVV10's value.", "log10_of_the_desorption_rate_per_s": {"about": "Only an estimate, which takes the binding energy for the barrier. Its prefactor of 1e16 per second is assumed, and could be off by two or three powers of ten. Each 0.1 eV of error in the energy is about another, and r²SCAN+rVV10 mostly binds too strongly, so the true rate is probably higher, and may lie outside the range. A reaction may come first.", "150 °C": {"r²SCAN+rVV10": -10, "range_over_the_functionals": [-10, -2]}, "300 °C": {"r²SCAN+rVV10": -3, "range_over_the_functionals": [-3, 3]}}, "in_r²SCAN+rVV10": {"geometry": {"about": "A bond here is a distance within 0.4 Å of the sum of two covalent radii, or 0.3 Å with H.", "binding": "1 of its O is bonded to 2 W of the surface. It donates 2 hydrogen bonds.", "bonds_to_the_surface": {"adsorbate O (which had bonds to 1 P) to surface W (which had 1 O among its neighbours)": {"ang": [2.18], "bond_index_ICOBI": [0.29]}, "adsorbate O (which had bonds to 1 P) to surface W (which had 2 O among its neighbours)": {"ang": [2.24], "bond_index_ICOBI": [0.23]}}, "hydrogen_bonds_ang": [{"adsorbate O–H···O": 1.75}, {"adsorbate O–H···O": 1.76}], "height_of_its_lowest_O_over_the_outermost_O_ang": 0.53, "its_most_changed_bonds_free_and_adsorbed_ang": {"P–O": [[1.468, 1.54], [1.601, 1.551], [1.604, 1.557]], "O–H": [[0.964, 0.999], [0.963, 0.997]], "P–C": [[1.787, 1.772]]}, "largest_move_in_the_slab_but_for_H_ang": {"O": 0.1}, "shortest_distance_to_its_periodic_images_ang": 6.06}, "parts_of_the_energy_eV": {"straining_the_slab": 0.19, "straining_the_adsorbate": 0.55, "between_its_periodic_images_without_the_slab": 0.0, "joining_the_two_in_those_shapes": -2.95}, "rVV10's_term_within_the_whole_eV": -0.71, "bader_charges_e": {"net_on_the_adsorbate's_atoms": 0.08, "at_its_closest_bonds_before_and_after": {"surface W (which had 1 O among its neighbours)": [0.39, 0.57], "adsorbate O (which had bonds to 1 P)": [-1.54, -1.51], "surface W (which had 2 O among its neighbours)": [0.65, 0.78]}}, "dipole_of_the_free_adsorbate_debye": 1.45, "work_function_clean_and_covered_eV": [5.13, 4.31], "d_band_centre_of_the_clean_site_from_the_fermi_level_eV": {"W": -0.18}, "other_relaxed_structures": [{"binding": "1 of its O is bonded to 2 W of the surface. It donates 2 hydrogen bonds.", "closest_bonds": ["adsorbate O (which had bonds to 1 P) to surface W (which had 1 O among its neighbours), 2.19 Å", "adsorbate O (which had bonds to 1 P) to surface W (which had 2 O among its neighbours), 2.24 Å"], "energy_from_the_same_zero_eV": -2.18}], "structure": {"about": "In Å, from the slab's nearest atom, with z along the outward normal.", "cell_ang": [[13.78, 0.0, 0.0], [-3.989, 12.308, 0.0], [0.0, 0.0, 32.0]], "adsorbate": ["C -2.33 6.36 2.72", "C -1.99 4.92 3.09", "C -0.61 4.51 2.58", "C -0.29 3.05 2.88", "P 1.10 2.43 1.98", "O 0.88 2.71 0.48", "O 2.41 3.14 2.41", "O 1.24 0.90 2.23", "H -1.60 7.06 3.14", "H -2.32 6.49 1.64", "H -3.32 6.63 3.08", "H -2.74 4.25 2.65", "H -2.03 4.78 4.17", "H -0.59 4.68 1.49", "H 0.16 5.16 2.99", "H -0.12 2.87 3.94", "H -1.13 2.40 2.57", "H 2.89 3.55 1.64", "H 0.74 0.37 1.54"], "nearest_atoms_of_the_slab": ["O 0.00 0.00 0.00", "O 3.25 4.11 0.01", "W 2.21 2.78 -1.24", "W -0.24 1.75 -1.21", "O -1.88 2.09 -0.05", "O -3.68 4.13 -0.06", "W 0.34 4.92 -1.30", "O 1.40 6.17 -0.06", "W 1.60 -0.33 -1.24", "W -1.44 6.92 -1.26", "O 1.77 -2.04 -0.07", "O -0.42 8.22 -0.07", "O 5.04 2.06 -0.06", "W -2.04 3.80 -1.23", "W -3.84 5.84 -1.21", "W 4.86 3.79 -1.21", "O -5.50 6.17 -0.07", "W 3.05 5.83 -1.21", "W -1.08 -1.26 -1.27"]}}, "as_the_other_functionals_relaxed_it": {"rev-vdW-DF2": {"lattice_longer_by_percent": 0.3, "bond_from_its_O_to_W_ang": 2.18}, "vdW-DF2": {"lattice_longer_by_percent": 2.7, "bond_from_its_O_to_W_ang": 2.27}}, "orbital_levels_from_the_vacuum_eV": {"about": "An empty level within 1.2 eV of the vacuum is left out.", "r²SCAN+rVV10": {"free_adsorbate": {"highest_filled": -7.17}}}, "runs_below": "They are those on the slab with its adsorbate, and any that ran out of memory. The references' had like inputs, and are left out with their warnings. The first steps were stopped after six on purpose, which the DFT code can call a failure.", "run_times": ["relaxations with a learned potential, and not DFT (127 atoms): 33 s on one shared H100.", "search for poses with the learned potential PET-MAD-S 1.6.0 and D3 (127 atoms): 1,087 s on 16 vCPUs (Intel Xeon).", "run in the DFT code that needed more memory, 8 runs: 134 to 582 s each on 8 vCPUs (AMD EPYC, Intel Xeon).", "r²SCAN+rVV10 first steps from several poses in the DFT code, 3 runs (127 atoms): 560 to 1,818 s each on 16 vCPUs (AMD EPYC, Intel Xeon).", "r²SCAN+rVV10 relaxation, 4 runs (127 atoms): 1,228 to 2,424 s each on 16 vCPUs (AMD EPYC, Intel Xeon).", "r²SCAN+rVV10 single point, 4 runs (127 atoms): 281 to 535 s each on 32 vCPUs (AMD EPYC, Intel Xeon).", "rev-vdW-DF2 relaxation (127 atoms): 1,134 s on 16 vCPUs (Intel Xeon).", "rev-vdW-DF2 single point (127 atoms): 75 s on 32 vCPUs (AMD EPYC).", "vdW-DF2 relaxation (127 atoms): 1,180 s on 16 vCPUs (AMD EPYC).", "vdW-DF2 single point (127 atoms): 114 s on 32 vCPUs (AMD EPYC)."]}